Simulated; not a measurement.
{"formula": "YbAgO2", "space_group": "R-3m", "property": "surface energy and band edges", "of": {"face": "(0 1 -1 2)", "termination": "O, with YbAg at 0.63 Å beneath it as cut"}, "method": {"name": "r²SCAN on a slab, with HSE06 for the band edges that are marked so", "program": "dft", "known_error": "Magnets with a gap are untested, and on ten faces of other crystals ionisation energies were on average 0.8 eV too low in r²SCAN and 0.4 eV off in HSE06, and up to 1.7 and 1.1 too low."}, "notes": ["The slab was started in the crystal's magnetic order, and no other was tried at the face.", "Its f electrons can settle in other orbitals than the crystal's, which isn't checked directly. In our tests that moved a metal's surface energy by about 0.1 J/m², and made an oxide's far too high.", "The moments are sizes, for each element's outermost atoms, however deep those lie. Each is within a sphere whose radius is about 0.4 of its atom's shortest bond, so a change in that bond at the face changes the value by that alone.", "The cut breaks 9.0 Yb–O (2.23 Å) bonds per nm², for the two new faces together.", "The slab's atoms weren't shaken in DFT, so any distortion that orders the orbitals at the face may have been missed. In our tests with a U on six faces whose ions have a choice of orbitals, shaking lowered two surface energies, by 12 and 23%.", "The slab is bare and stoichiometric. A learned potential (PET-OMat) chose its cut and starting positions, from which r²SCAN relaxed it, with its middle held. A reconstruction may have been missed.", "The remaining notes are on the crystal's structure and ground state.", "r²SCAN binds trivalent Yb too weakly, by about 0.6 eV for each Yb atom beyond its usual error, and divalent YbCl₂ by 0.4, in our tests against measurement. It also puts Yb's filled 4f levels too high, which narrows the gap of a compound of divalent Yb or closes it.", "Beside the open 4f shell of trivalent Ce, Eu or Yb, the gap in r²SCAN usually opens at the 4f levels, and was 4 to 8 times too narrow in our tests on five oxides.", "With spin–orbit coupling a gap in r²SCAN is usually too narrow, so it needn't be nearer the real one than the gap without.", "r²SCAN can choose the wrong magnetic order, or give one to a crystal that really has none."], "caution": "The crystal's structure or ground state is in some doubt; see the notes after the results.", "structure": {"cell": {"a": 3.435, "c": 18.54}, "sites": [["Ag", "3a", 0, 0, 0], ["Yb", "3b", 0, 0, 0.5], ["O", "6c", 0, 0, 0.1111]], "relaxed_in": "r²SCAN", "starting_structure": "a calculated one from the Materials Project", "slab": {"atoms": 48, "thickness_A": 17.0, "surface_cell": {"a": 3.43, "b": 12.98, "gamma": 90.0}}}, "values": {"surface_energy_J_per_m2": 0.8, "ionisation_energy_eV": 5.07, "electron_affinity_eV": 4.44, "ionisation_energy_hse06_eV": 6.04, "electron_affinity_hse06_eV": 2.41, "gap_at_face_eV": 0.63, "tensile_surface_stress_averaged_over_directions_N_per_m": 0.1, "outer_atoms_move_out_from_slab_middle_A": {"O": -0.16}, "moment_within_spheres_of_topmost_atoms_μB": {"Yb": 0.87}, "their_moment_within_spheres_in_the_crystal_μB": {"Yb": 0.9}}, "ground_state": {"method": "r²SCAN", "program": "dft", "energy_above_hull_meV_per_atom": 0, "magnetic_order": "antiferromagnetic", "kind_of_order_is_decided_in_this_method": false}, "notes_on_the_results": {"notes": ["The values leave out spin–orbit coupling, which takes the crystal's gap from 0.63 to 0.44 eV, and can move both band edges.", "The remaining notes are on the crystal's structure and ground state.", "The magnetic order is undecided, since the lowest states are too close to rank with confidence.", "The gap depends on the order: in r²SCAN and on the same k-points, another state, with a net moment of 1.0 μB per formula unit, has a gap that is 0.16 eV narrower."]}, "run_times": {"this_property": ["The learned potential PET-OMat, first guess at the structure, which DFT may not use (8 atoms): 8 s on 4 vCPUs (AMD EPYC).", "The learned potential PET-OMat, screening and relaxations of candidate slabs, 3 runs (at most 96 atoms): from 45 s (1 face) to 4.4 min (12 faces) on 16 vCPUs (AMD EPYC), summing to 7.9 min.", "r²SCAN relaxation in a fixed cell, 9 runs (spin-polarised, cell with vacuum): from 41 s (16 atoms, 28 k-points, 5 steps) to 7.5 min (80 atoms, 8 k-points, 5 steps) on 16 vCPUs, summing to 27 min.", "r²SCAN single point, 14 runs (spin-polarised): from 36 s (16 atoms, 45 k-points, cell with vacuum) to 15 min (64 atoms, 64 k-points, cell with vacuum) on 16 vCPUs, summing to 41 min.", "r²SCAN single point, 2 runs (spin-polarised): 43 s (16 atoms, 15 k-points, cell with vacuum) and 75 s (8 atoms, 324 k-points) on 4 vCPUs (Intel Xeon).", "r²SCAN single point with band energies, 3 runs (spin-polarised, cell with vacuum): from 63 s (32 atoms, 45 k-points, bands at 37 k-points) to 6.4 min (128 atoms, 10 k-points, bands at 17 k-points) on 16 vCPUs, summing to 9.6 min.", "r²SCAN single point with band energies, 2 runs (8 atoms, bands at 1 k-point, spin-polarised): 7 s (64 k-points) and 11 s (169 k-points) on 4 vCPUs (Intel Xeon).", "HSE06 single point with band energies (8 atoms, 64 k-points, bands at 7 k-points, spin-polarised): 2.0 min on 16 vCPUs (AMD EPYC).", "HSE06 single point, with its SCF unconverged, 4 runs (spin-polarised, cell with vacuum): from 3.6 min (16 atoms, 15 k-points) to 51 min (40 atoms, 12 k-points) on 16 vCPUs, summing to 1.7 h.", "HSE06 single point, with its SCF unconverged, 2 runs (80 atoms, 6 k-points, spin-polarised, cell with vacuum): 82 min to 1.8 h each on 32 vCPUs (Intel Xeon).", "HSE06 single point, 2 runs (spin-polarised, cell with vacuum): 29 min (16 atoms, 15 k-points) and 2.6 h (32 atoms, 10 k-points) on 16 vCPUs (Intel Xeon).", "Together these used 201 vCPU-hours.", "These runs were for 4 cuts of its faces together."]}}